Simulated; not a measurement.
{"formula": "Ti3Pd4Zn2", "space_group": "C2/m", "property": "Bader charges", "method": {"name": "r²SCAN, with Bader's analysis of the density", "program": "our DFT code", "known_error": "In our tests on over 100 crystals, our DFT code's and VASP's mean charges of an element differed by 0.01 e in the median, and by about 0.3 e at most, in perchlorates, where our DFT code's match a calculation with all the electrons."}, "notes": ["Sites are numbered by element in the order of the structure's list, and are given only where an element's atoms differ by 0.05 e or more.", "A Bader charge is not an oxidation state: in a salt it's usually smaller, and in an alloy it also counts how the atoms share the space.", "Our own script averages the atoms' charges, and gives any maximum of the density on a bond between two like atoms of a non-metal or metalloid to those atoms.", "Electrons between the atoms, as in an electride, count as an atom's unless the density has a maximum there.", "The remaining notes are on the crystal's structure and ground state.", "r²SCAN can give a metal moments that are too large, or that the real one lacks, and can choose the wrong order."], "values": {"mean_charges_e": {"Ti": 1.29, "Pd": -0.95, "Zn": -0.03}, "charges_of_unlike_sites_e": {"Ti1": 1.5, "Ti2": 1.19, "Pd1": -1.09, "Pd2": -0.81}, "mean_basin_volumes_Å3": {"Ti": 10.7, "Pd": 18.7, "Zn": 13.4}}, "structure": {"cell": {"a": 8.369, "b": 4.004, "c": 8.229, "beta": 103.89}, "sites": [["Ti", "2a", 0, 0, 0], ["Ti", "4i", 0.326, 0, 0.4292], ["Pd", "4i", -0.0038, 0, 0.3279], ["Pd", "4i", 0.3338, 0, 0.1038], ["Zn", "4i", 0.3387, 0, 0.7782]], "relaxed_in": "r²SCAN", "starting_structure": "a calculated one from the Alexandria database"}, "ground_state": {"method": "r²SCAN", "program": "our DFT code", "energy_above_hull_meV_per_atom": 23, "magnetic_order": "antiferromagnetic"}, "run_times": {"this_property": ["Our DFT code, r²SCAN single point with Bader charges (18 atoms, 392 k-points, spin-polarised): 49 s on 16 vCPUs (AMD EPYC)."]}}